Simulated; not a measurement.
{"formula": "K3SrCd2Cl9", "space_group": "P-3m1", "property": "Bader charges", "method": {"name": "r²SCAN+rVV10, with Bader's analysis of the density", "program": "our DFT code", "known_error": "In our tests on over 100 crystals, our DFT code's and VASP's mean charges of an element differed by 0.01 e in the median, and by about 0.3 e at most, in perchlorates, where our DFT code's match a calculation with all the electrons."}, "notes": ["A Bader charge is not an oxidation state: in a salt it's usually smaller, and in an alloy it also counts how the atoms share the space.", "Our own script averages the atoms' charges, and gives any maximum of the density on a bond between two like atoms of a non-metal or metalloid to those atoms.", "The remaining notes are on the crystal's structure and ground state.", "The gap of a halide in r²SCAN+rVV10 is typically 25 to 35% too narrow, by our tests."], "values": {"mean_charges_e": {"K": 0.91, "Sr": 1.61, "Cd": 1.24, "Cl": -0.76}, "mean_basin_volumes_Å3": {"K": 24.2, "Sr": 18.1, "Cd": 15.2, "Cl": 34.5}}, "structure": {"cell": {"a": 7.371, "c": 9.591}, "sites": [["K", "1a", 0, 0, 0], ["K", "2d", "1/3", "2/3", 0.2619], ["Sr", "1b", 0, 0, 0.5], ["Cd", "2d", "1/3", "2/3", 0.8372], ["Cl", "3e", 0.5, 0, 0], ["Cl", "6i", 0.1659, 0.8341, 0.6922]], "relaxed_in": "r²SCAN+rVV10", "starting_structure": "a calculated one from the Alexandria database"}, "ground_state": {"method": "r²SCAN+rVV10", "program": "our DFT code", "energy_above_hull_meV_per_atom": 89, "magnetic_order": "none"}, "notes_on_the_results": {"notes": ["The basins leave out 4% of the cell, where the density is under 0.001 electrons per bohr³."]}, "run_times": {"this_property": ["Our DFT code, r²SCAN+rVV10 single point with Bader charges (15 atoms, 100 k-points): 33 s on 4 vCPUs (Intel Xeon)."]}}